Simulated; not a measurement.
{"what": "the F 1s, Si 2p, Hf 4f and O 1s XPS lines at a defect", "defect": "a vacancy of O", "passivant": "F", "place": "0.3 Å into the amorphous HfO₂ from interface 1, the upper (001) face of Si under HfO₂", "stack": "HfO₂ on Si(001)", "series": ["XPS lines: the passivants of one O vacancy (at O105, a vacancy of O) in a stack of HfO₂ on Si(001), by the passivant"], "model": "The clean cell has 237 atoms and is 10.9 × 10.9 Å in the plane. It repeats 17 Å of Si and 14 Å of amorphous HfO₂, with no vacuum. The cell is a periodic stack of 17 Å of Si(001), at its own r²SCAN lattice in the plane, and 14 Å of amorphous HfO₂, of about 10.0 g/cm³. The channel's two faces have 24 Si–O and 4 Si–H bonds, and 2 Si–Si between their own atoms. The film has just enough oxygen to close every shell. The learned potentials NEP89 and PET-MAD melted the film and cooled it over about 160 ps, with restraints that kept the faces' chosen bonds, the layers and a small dipole, and kept it from crystallising. It was chosen from several such quenches for a clean gap and a weak field in the channel, in r²SCAN. r²SCAN made and undid 24 defects in it, to let it settle, and relaxed its atoms and its period. A real interface has many local structures, and this is only one model.", "method": "XPS binding energies by ΔSCF in VASP 6.6.1, with plane waves to 420 eV and PAW potentials, in the screened hybrid HSE06, the meta-GGA r²SCAN and the GGA PBEsol, each self-consistent. A binding energy is the total energy with one core electron taken from one atom, less the ground state's, with the atoms held. The valence electrons relax about the hole. The hole is spherical and has no spin, and the other core electrons are frozen, so there are no multiplets, spin–orbit splittings, satellites or widths. The structures were relaxed beforehand in our DFT code's HSE06. The runs have the one k-point (¼, ¼, ¼). The electron leaves the cell, and the hole's periodic images are removed by this study's own solution of Komsa and Pasquarello's model, with the layers' calculated optical permittivities. That leaves a lone hole at its nearest interface, with the thick layer on each side going on for ever, and with any layer of under 8.5 Å between them as it is. No layer has free carriers. The defect has the lowest form that a search found near its site, from starts that were built by rule or proposed by learned potentials. It's named as it was built, and its bonds show what it became. Only a few of the added and near atoms have a hole. Most near ones were picked for a bond to an added atom or for the largest change of their potential in our DFT code, so they aren't typical. Each charge has the spin that a search for lower electronic states found in our DFT code, and keeps it with the hole. Of the charges that stayed at the defect, those given are up to three that HSE06 has lowest as the Fermi level crosses the gap of Si, with the one at its top, and the neutral one of a bare O vacancy. None under −4 was tried, and those over +4 only for some impurities and added protons. The defect's own images are removed by that model too, with static permittivities, and its cell is lined up with the clean stack at the far atoms. The PAW files are F, H, Hf_sv_GW, O and Si_GW. VASP's warning from BRMIX comes once, as a charged cell's run starts from neutral atoms' densities, and is harmless there. Where mixing didn't settle, a run went on by direct minimisation, and any error from FEXCP is that first try's.", "known_errors": "Against measurements, this study's HSE06 values (r²SCAN's at metals) were off on average by 0.32 eV (28.4%) in 55 shifts of atoms at interfaces or defects (with the right sign in 50 of the 51 of 0.3 eV or more), 0.33 eV (12.1%) in 16 shifts between layers (with the right sign in 16 of the 16 of 0.3 eV or more) and 0.42 eV (42% of a typical shift of 1 eV) in 38 lines counted from another element's or from a metal's Fermi level. Our marks are 25% with nine right signs in ten for each of the first two groups, and 0.5 eV for the third. By those, the first misses. Without GeO₂'s values, whose miss led us to change Ge's PAW file, the first group was 0.29 eV (26.6%) off, and the first misses. 49 more measured values have no calculated one. A measured peak's assignment to a bonding is itself often inferred, and some were measured on another shell, as Ga's and Ge's 3d. Of the shifts in the first two groups, Si's 36 were 0.20 eV (10.8%) off; O's 12 were 0.50 eV (32.1%) off. As a test of the frozen core, HSE06's shifts between gas molecules were set against all-electron ΔSCF in PySCF: F 1s was, on average over 9 shifts, 0.05 eV (3%) off, mostly too large; Si 2p was, on average over 5 shifts, 0.26 eV (12%) too large; Hf 4f was, on average over 3 shifts, 0.29 eV (21%) too large; O 1s was, on average over 15 shifts, 0.02 eV (1%) off. In r²SCAN, a cell of twice the area moved six shifts in three clean stacks by up to 0.04 eV (4% of a shift of 1 eV), and a 4 × 4 mesh of k-points by up to 0.01. A shift between two layers includes this model's interface dipole. Its error can only be judged from the band offsets, which have the functional's own error too. In our DFT code's HSE06 its barrier for holes from Si into amorphous HfO₂, as a mean over its interfaces, is 0.20 eV (8%) under the median of 6 laboratories' measurements, which span 0.6 eV. Over this study's defects the size checks average 0.02, 0.03 and 0.07 eV at charges 0, ±1 and ±2 (about 9, 3 and 6% of the initial-state changes), though far-reaching forms have none. At ±3 and ±4, where few have one, the correction for the defect's images averages 0.4 eV (25%). No higher charge has one, so those are the least sure. ", "notes": ["A hole and its periodic images can pull an empty level under the filled ones, and the lowest state then has electrons in that level, which sudden photoemission need not put there. Where that happened or was likely, or the run didn't settle, the value is instead that of the state which direct minimisation reaches from the ground state's orbitals, with no empty bands, of which VASP warns. That is so in r²SCAN and PBEsol for Hf215 in the clean stack, Hf235 in the clean stack and Hf138 in charge +1."], "conventions": "A shift is positive where the binding energy is higher, and counts from a layer's mean line in the clean stack: Si 2p from that of the Si and Hf 4f and O 1s from that of the amorphous HfO₂. A mean line is that of the layer's regular inner atoms, with their mean initial state and the mean screening of up to three of them. A shift's initial-state part is that of the core's Kohn–Sham level in the ground state, and its final-state part is the rest, which comes from how the hole is screened. Each binding energy is calculated as a difference from the same line in a gas, and put on an absolute scale by the measured F 1s at 694.23 eV in HF (as given in Huang, J. Chem. Theory Comput., 20, 7990, 2024), Si 2p at 107.3 eV in SiH₄ (as given in Ozaki, arXiv:1607.05544, 2016) and O 1s at 539.9 eV in H₂O (as given in Huang, J. Chem. Theory Comput., 20, 7990, 2024). A shift uses no measured value. The valence edge of Si is its bulk's, at the layer's middle in the clean stack, in each functional's own bands, and a crystal's includes spin–orbit coupling. Its distance from this cell's last filled level is our DFT code's, with r²SCAN's for PBEsol. A measurement from the Fermi level is higher by that level's height over the edge. An IAO charge is an atom's charge in our DFT code's intrinsic atomic orbitals, in HSE06, without the hole. Atoms keep their numbers in the clean stack. A depth counts from the plane that divides two layers, which an interface's own atoms can lie on either side of. Interface 1 is the upper (001) face of Si under HfO₂. Interface 2 is the lower (001) face of Si under HfO₂. Added atoms follow the last. A change is an atom's binding energy with the defect, less its own in the clean stack. Places in Å count from the defect's centre, with z across the layers.", "mean_lines_of_the_clean_stack": [{"line": "Si 2p", "layer": "Si", "inner_atoms": 72, "of_which_a_hole_counts_in_the_mean": 1, "shift_eV": "the zero", "Si 2p binding energy from the valence edge of Si, eV": {"HSE06": 99.17, "r²SCAN": 99.31, "PBEsol": 99.63}, "standard_deviation_of_their_initial_state_shifts_in_PBEsol_eV": 0.08, "slope_of_the_layer's_initial_state_shifts_along_z_in_PBEsol_eV_per_nm": 0.1, "part of the line that is screening by the other layers, in the continuum model, eV": 0.02}, {"line": "Hf 4f", "layer": "amorphous HfO₂", "inner_atoms": 27, "of_which_a_hole_counts_in_the_mean": 3, "shift_eV": "the zero", "Hf 4f binding energy from the valence edge of Si, less that of gaseous HfF₄ from the vacuum, eV": {"HSE06": -9.03, "r²SCAN": -8.69, "PBEsol": -8.5}, "standard_deviation_of_their_initial_state_shifts_in_PBEsol_eV": 0.25, "slope_of_the_layer's_initial_state_shifts_along_z_in_PBEsol_eV_per_nm": 0.28, "part of the line that is screening by the other layers, in the continuum model, eV": -0.06}, {"line": "O 1s", "layer": "amorphous HfO₂", "inner_atoms": 57, "of_which_a_hole_counts_in_the_mean": 3, "shift_eV": "the zero", "O 1s binding energy from the valence edge of Si, eV": {"HSE06": 529.99, "r²SCAN": 530.26, "PBEsol": 530.58}, "standard_deviation_of_their_initial_state_shifts_in_PBEsol_eV": 0.27, "slope_of_the_layer's_initial_state_shifts_along_z_in_PBEsol_eV_per_nm": 0.28, "part of the line that is screening by the other layers, in the continuum model, eV": -0.06}], "the_same_atoms_in_the_clean_stack": [{"atom": "Si98", "place": "0.4 Å into the Si from interface 1", "bonds_angstrom": {"O109": 1.632, "O105": 1.676, "Si90": 2.369, "Si89": 2.392}, "iao_charge": 1.03, "Si 2p shift, eV": {"HSE06": 1.84, "r²SCAN": 1.87, "PBEsol": 1.65}, "parts_of_PBEsol's_shift_eV": {"initial_state": 1.1, "final_state": 0.55}}, {"atom": "Hf138", "place": "3.0 Å into the amorphous HfO₂ from interface 1", "bonds_angstrom": {"O144": 2.034, "O177": 2.043, "O200": 2.047, "O226": 2.16, "O214": 2.242, "O189": 2.354, "O109": 2.679, "O105": 2.811}, "iao_charge": 1.54, "Hf 4f shift, eV": {"HSE06": 0.01, "r²SCAN": -0.01, "PBEsol": -0.04}, "parts_of_PBEsol's_shift_eV": {"initial_state": 0.07, "final_state": -0.11}}, {"atom": "O114", "place": "1.3 Å into the amorphous HfO₂ from interface 1", "bonds_angstrom": {"Si103": 1.638, "Hf154": 2.316, "Hf163": 2.374}, "bond_angles_degrees": [95, 124, 140], "iao_charge": -0.88, "O 1s shift, eV": {"HSE06": 0.28, "r²SCAN": 0.31, "PBEsol": 0.23}, "parts_of_PBEsol's_shift_eV": {"initial_state": 0.3, "final_state": -0.07}}], "with_the_defect": [{"net_spin_moment_mu_B": 0, "Fermi levels at which our DFT code's HSE06 has it lowest of the charges that stayed at the defect, in eV over the valence edge of Si where that layer comes nearest, in a gap of 1.13 eV": [0.0, 1.13], "place": "0.5 Å into the amorphous HfO₂ from interface 1", "new_bonds_angstrom": {"Si98–F238": 1.67, "Si103–O115": 1.76, "Hf138–F238": 2.66}, "broken_bonds_angstrom": {"O109–Hf138": 3.3}, "atoms_with_a_hole": [{"atom": "F238", "which": "added", "place": "0.5 Å into the amorphous HfO₂ from interface 1", "bonds_angstrom": {"Si98": 1.665, "Hf138": 2.664}, "bond_angles_degrees": [119], "iao_charge": -0.53, "F 1s binding energy from the valence edge of Si, eV": {"HSE06": 686.02, "r²SCAN": 686.35, "PBEsol": 686.33}}, {"atom": "Si98", "which": "bonded to the added F", "place": "0.5 Å into the Si from interface 1", "bonds_angstrom": {"O109": 1.602, "F238": 1.665, "Si90": 2.329, "Si89": 2.363}, "iao_charge": 1.07, "Si 2p shift, eV": {"HSE06": 2.13, "r²SCAN": 2.14, "PBEsol": 1.87}, "parts_of_PBEsol's_shift_eV": {"initial_state": 1.25, "final_state": 0.62}, "change_eV": {"HSE06": 0.29, "r²SCAN": 0.27, "PBEsol": 0.22}, "parts_of_PBEsol's_change_eV": {"initial_state": 0.15, "final_state": 0.07}}, {"atom": "Hf138", "which": "bonded to the added F", "place": "3.1 Å into the amorphous HfO₂ from interface 1", "bonds_angstrom": {"O200": 2.005, "O144": 2.024, "O177": 2.042, "O226": 2.173, "O214": 2.201, "O189": 2.306, "F238": 2.664}, "iao_charge": 1.53, "Hf 4f shift, eV": {"HSE06": 0.12, "r²SCAN": 0.11, "PBEsol": 0.08}, "parts_of_PBEsol's_shift_eV": {"initial_state": 0.1, "final_state": -0.02}, "change_eV": {"HSE06": 0.11, "r²SCAN": 0.12, "PBEsol": 0.12}, "parts_of_PBEsol's_change_eV": {"initial_state": 0.03, "final_state": 0.09}}, {"atom": "O114", "which": "3.0 Å from the defect's centre", "place": "1.4 Å into the amorphous HfO₂ from interface 1", "bonds_angstrom": {"Si103": 1.641, "Hf154": 2.257, "Hf163": 2.394}, "bond_angles_degrees": [97, 100, 143], "iao_charge": -0.88, "O 1s shift, eV": {"HSE06": 0.64, "r²SCAN": 0.64, "PBEsol": 0.51}, "parts_of_PBEsol's_shift_eV": {"initial_state": 0.6, "final_state": -0.09}, "change_eV": {"HSE06": 0.36, "r²SCAN": 0.33, "PBEsol": 0.28}, "parts_of_PBEsol's_change_eV": {"initial_state": 0.31, "final_state": -0.03}}], "near_atoms_angstrom": {"F238": [0.0, 0.0, 0.0], "Si98": [-1.04, -0.91, -0.93], "O109": [-1.8, -1.7, 0.24], "Hf138": [0.16, -0.49, 2.61], "O114": [1.93, 2.15, 0.89], "Si103": [2.06, 2.26, -0.74], "O144": [-1.3, 0.89, 2.8], "Si90": [0.21, -2.4, -2.22], "O177": [2.18, -0.67, 2.38], "Si89": [-2.47, 0.43, -2.24], "O226": [0.51, -2.59, 2.19], "Si93": [2.91, 0.43, -2.09], "Si92": [0.2, 3.11, -2.1], "O214": [1.02, 1.37, 3.4], "O107": [2.82, -2.54, -0.42], "Si85": [1.52, -0.91, -3.55], "O189": [-1.7, -1.67, 3.29]}, "PBEsol's initial-state changes of the near atoms' lines, with no hole, eV": {"Si98 2p": 0.15, "O109 1s": -0.16, "Hf138 4f": 0.03, "O114 1s": 0.31, "Si103 2p": 0.48, "O144 1s": 0.18, "Si90 2p": 0.09, "O177 1s": 0.2, "Si89 2p": 0.12, "O226 1s": 0.2, "Si93 2p": 0.39, "Si92 2p": 0.21, "O214 1s": 0.19, "O107 1s": 0.15, "Si85 2p": 0.26, "O189 1s": 0.1}}], "agreement_of_the_functionals_on_the_changes": {"margin": 0.1, "all methods": {"on_each_atom's_sign": {"agree": 3, "disagree": 0}, "on_each_pair's_order": {"agree": 1, "disagree": 0, "too_close_to_tell": 2}}, "r²SCAN against HSE06": {"on_each_atom's_sign": {"agree": 3, "disagree": 0}, "on_each_pair's_order": {"agree": 2, "disagree": 0, "too_close_to_tell": 1}, "mean_difference": -0.0133, "mean_absolute_difference_as_percent_of_the_mean_size": 7.9, "mean_absolute_difference_in_changes_between_atoms_as_percent_of_their_mean_size": 16.0}, "PBEsol against HSE06": {"on_each_atom's_sign": {"agree": 3, "disagree": 0}, "on_each_pair's_order": {"agree": 1, "disagree": 0, "too_close_to_tell": 2}, "mean_difference": -0.0467, "mean_absolute_difference_as_percent_of_the_mean_size": 21.1, "mean_absolute_difference_in_changes_between_atoms_as_percent_of_their_mean_size": 36.0}}, "median minutes for one hole on 32 CPUs, with each functional starting from the last one's orbitals": {"PBEsol": 6.0, "r²SCAN": 6.6, "HSE06": 33.1}, "run_times": ["single points of the ground state in VASP, in PBEsol, then r²SCAN, then HSE06, 2 runs (237 atoms): 3,012 to 3,259 s each on 32 vCPUs (AMD EPYC).", "single points with a core hole in VASP, in PBEsol, then r²SCAN, then HSE06, 14 runs (237 atoms): 1,988 to 6,707 s each on 32 vCPUs (AMD EPYC, Intel Xeon).", "single points with a core hole and no empty bands in VASP, from PBEsol's ground state, in PBEsol, then r²SCAN, 3 runs (237 atoms): 1,049 to 1,259 s each on 32 vCPUs (AMD EPYC)."]}